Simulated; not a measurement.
{"formula": "YMgIr4", "space_group": "F-43m", "property": "relaxed structure and formation energy", "method": {"name": "r²SCAN", "program": "our DFT code", "known_error": "On alloys and other crystals with few anions or none in our tests, it missed measured formation enthalpies by 0.05 eV per atom and volumes by 1.5% on average. Its competing phases and elements may have used any of our builds. Put on one zero, their energies agreed within 0.13 meV per atom in nine of ten, but about one magnetic run in fifty ended in another state."}, "notes": ["A learned potential took the relaxation's first steps, and DFT finished it. No distortion of lower symmetry was looked for, except any that an order of spins or orbitals brings, so the crystal may be unstable against one.", "The values with spin–orbit coupling rest on a further run, with no atom moved. All the others leave it out. In our tests on six compounds, our DFT code and VASP differed by 0.01 eV per atom on average in the coupling's effect on the formation energy.", "The hull is built from a list of measured and predicted phases of these elements, in the same method. Most of those were relaxed by a learned potential and then loosely by DFT, which in a few left the potential's cell as it was.", "In our tests the cohesive energies of 22 transition metals missed by 0.4 eV per atom on average, and a compound carries its elements' errors in proportion.", "The states at the Fermi level are averaged over about 0.1 eV.", "The formation energy is relative to hcp Y (ferromagnetic in r²SCAN, unlike the real metal; the moments lower that metal by about 40 meV per Y atom), hcp Mg and fcc Ir.", "Our list of phases has no other structure of this formula, so none was compared."], "structure": {"cell": {"a": 7.435}, "sites": [["Y", "4a", 0, 0, 0], ["Mg", "4c", 0.25, 0.25, 0.25], ["Ir", "16e", 0.6246, 0.6246, 0.6246]], "relaxed_in": "r²SCAN", "before_relaxation": {"source": "a calculated one from the Alexandria database", "space_group": "F-43m", "cell": {"a": 7.49}, "sites": [["Y", "4a", 0, 0, 0], ["Mg", "4c", 0.25, 0.25, 0.25], ["Ir", "16e", 0.6247, 0.6247, 0.6247]]}}, "values": {"formation_energy_eV_per_atom": -0.588, "energy_above_hull_meV_per_atom": 16, "cohesive_energy_eV_per_atom": 6.31, "band_gap_eV": 0.0, "states_at_fermi_level_per_eV_per_atom": 0.88, "unenhanced_sommerfeld_coefficient_mJ_per_K2_per_mol_of_atoms": 2.07, "density_g_per_cm3": 14.26, "volume_Å3_per_atom": 17.12, "magnetic_order": "none", "formation_energy_with_spin_orbit_eV_per_atom": -0.6, "band_gap_with_spin_orbit_eV": 0.0, "states_at_fermi_level_with_spin_orbit_per_eV_per_atom": 0.99, "dimensions_of_bonding": 3, "is_polar": false, "nearest_neighbours_Å": {"Ir–Ir": 2.62, "Mg–Ir": 3.08, "Y–Ir": 3.08}, "neighbours": {"Y": "12 Ir at 3.08 Å and 4 Mg at 3.22 Å", "Mg": "12 Ir at 3.08 Å and 4 Y at 3.22 Å", "Ir": "6 Ir (3 at 2.62 and 3 at 2.64 Å), 3 Mg at 3.08 Å and 3 Y at 3.08 Å [icosahedron]"}, "lowest_mixture_of_other_formulas": [{"formula": "YIr2", "space_group": "Fd-3m", "share_of_atoms": 0.5, "formation_energy_eV_per_atom": -0.872, "structure_is_from": "the Materials Project"}, {"formula": "Mg2Ir3", "space_group": "C2/m", "share_of_atoms": 0.278, "formation_energy_eV_per_atom": -0.377, "structure_is_from": "the Materials Project"}, {"formula": "MgIr3", "space_group": "Imm2", "share_of_atoms": 0.222, "formation_energy_eV_per_atom": -0.28, "structure_is_by_analogy": true}], "energy_above_that_mixture_meV_per_atom": 16}, "notes_on_the_results": {"notes": ["The relaxed crystal is itself among the listed phases, one from Alexandria.", "No lower state came from starting with parallel or opposed spins."]}, "run_times": {"relaxation_and_ground_state": ["The learned potential PET-MAD, first guess at the structure, which DFT may not use (6 atoms): 11 s on 4 vCPUs (AMD EPYC).", "Our DFT code, r²SCAN single point, 17 runs: from 6 s (6 atoms, 432 k-points, light settings) to 28 s (12 atoms, 256 k-points, spin-polarised, light settings) on 4 vCPUs (AMD EPYC), summing to 4.1 min.", "Our DFT code, r²SCAN single point, 2 runs (12 atoms, 216 k-points, spin-polarised, light settings): 10 to 14 s each on 16 vCPUs (AMD EPYC).", "Our DFT code, r²SCAN relaxation (6 atoms, 7×7×7 k-mesh, 4 steps): 9 s on 4 vCPUs (AMD EPYC).", "Our DFT code, r²SCAN single point with band energies (6 atoms, 432 k-points, bands at 83 k-points): 11 s on 4 vCPUs (AMD EPYC).", "Our DFT code, r²SCAN single point with density of states (6 atoms, 6×6×6 k-mesh, 12×12×12 k-mesh for the density of states): 13 s on 4 vCPUs (AMD EPYC).", "Our DFT code, r²SCAN+SOC single point with density of states (6 atoms, 6×6×6 k-mesh, 12×12×12 k-mesh for the density of states): 11 s on 16 vCPUs (AMD EPYC).", "Together these used 29 vCPU-minutes."]}}